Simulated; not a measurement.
{"formula": "CrTiF6", "space_group": "I4/mmm", "property": "effective masses", "method": {"name": "r²SCAN+U without spin–orbit coupling or phonons, as the bare bands' conductivity masses, averaged over each edge's carriers at 300 K", "program": "The DFT code and BoltzTraP2 26.3.1"}, "notes": ["A carrier's mass is the harmonic mean over directions.", "The distance to the next band is the least at one k-point, among the states within 0.1 eV of the edge.", "The masses are averaged over magnetic domains.", "The moments are held in their order, which a real crystal may have lost at 300 K. Another order, even of nearly the same energy, can halve or double a heavy mass.", "Values are capped at 50 mₑ. A heavier mass is only rough, and the interpolation's noise can make it far too light.", "These masses can depend strongly on the U, and with the same U two codes differed by a quarter in one of our tests. Real carriers in such a crystal may hop as small polarons, which are left out.", "The remaining notes are on the crystal's structure and ground state.", "In our tests on five chlorides and bromides, the gap in r²SCAN with a U was up to 1.5 eV too narrow. We have tested no fluoride, whose gap may be several eV too narrow.", "r²SCAN+U can choose the wrong magnetic order, or give one to a crystal that really has none.", "With a U, an order of the d orbitals can distort a crystal far more than it really does."], "caution": "Some of these results are doubtful; see the notes after them.", "values": {"electron_mass_mₑ": "over 50", "electron_masses_by_direction_mₑ": {"in the ab plane": 37, "along c": "over 50"}, "electron_density_of_states_mass_mₑ": 32, "effective_density_of_conduction_states_at_300_K_per_cm3": 4.6e+21, "distance_to_the_next_conduction_band_of_its_spin_eV": 0.0, "hole_mass_mₑ": 1.9, "hole_masses_by_direction_mₑ": {"in the ab plane": 6.4, "along c": 0.78}, "hole_density_of_states_mass_mₑ": 4.1, "effective_density_of_valence_states_at_300_K_per_cm3": 2.1e+20, "distance_to_the_next_valence_band_of_its_spin_eV": 1.2}, "structure": {"cell": {"a": 5.491, "c": 8.235}, "sites": [["Cr", "2a", 0, 0, 0], ["Ti", "2b", 0, 0, 0.5], ["F", "4e", 0, 0, 0.2755], ["F", "8h", 0.2563, 0.2563, 0]], "relaxed_in": "r²SCAN+U (U = 1 eV on Cr and 1.4 eV on Ti)", "starting_structure": "a guess, made by putting other elements into another crystal's structure, and relaxing or resizing it with learned potentials"}, "ground_state": {"method": "r²SCAN+U", "program": "dft", "energy_above_hull_meV_per_atom": 78, "magnetic_order": "antiferromagnetic"}, "notes_on_the_results": {"notes": ["Electrons: 37.1 mₑ in the ab plane and 3300 along c, with a harmonic mean of 55. Their density-of-states mass, with all bands and valleys, is 32.2 mₑ. At the edge's own wavevector, the next band of its spin lies 0.12 eV higher. Among the states within 0.1 eV of the edge, that vertical distance falls to zero.", "The gap of these bands, 0.48 eV, is well under HSE06's, 1.74, but HSE06 can overstate the gaps of such compounds, so either may be the nearer.", "The real crystal may be a metal, without these band edges.", "The magnetic cell is twice as large as the crystal's primitive cell. That folds the bands, so the next band can be the same one, brought from another wavevector.", "The remaining notes are on the crystal's structure and ground state.", "The crystal's relaxation began in space group Fm-3m with 8 atoms in the primitive cell, and didn't keep that symmetry.", "The crystal lies 78 meV per atom above another structure of this formula, one from our own calculations in space group P-1."], "on_the_method": {"known_error": "We have no test on magnets or on bands as narrow as its electrons', whose masses depend strongly on the functional and the U, and whose real carriers often hop as small polarons."}}, "run_times": {"this_property": ["r²SCAN+U single point with band energies, 5 runs (16 atoms, 216 k-points, spin-polarised): from 15 s (bands at 50 k-points) to 39 s (bands at 320 k-points) on 16 vCPUs (AMD EPYC), summing to 2.4 min.", "BoltzTraP2, band interpolation and Boltzmann transport (16 atoms, 14 bands, 547 irreducible k-points): 7 s on 4 vCPUs (AMD EPYC).", "Together these used 39 vCPU-minutes."]}}